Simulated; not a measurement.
{"formula": "LiBiF4", "space_group": "I4_1/a", "property": "pair of antisites", "of": {"defect": "Bi and Li on each other's sites", "charge": 0}, "method": {"name": "r²SCAN supercell, relaxed in a fixed cell", "program": "dft", "known_error": "It wasn't checked against measurement; in our tests larger cells changed it by up to 0.52 eV, and may change it by more where the two atoms aren't neighbours or leave their sites."}, "notes": ["Two nearby atoms of unlike elements, from among Bi and Li, were exchanged in a supercell of 60 atoms that repeats every 10.0 Å, and all atoms were relaxed in the fixed cell.", "Only the neutral defect was calculated, though in a crystal with a gap a charged one may cost less.", "The values leave out spin–orbit coupling.", "The remaining notes are on the crystal's structure and ground state.", "Without spin–orbit coupling, the gap in r²SCAN of a compound of Pb, Bi or Po can be far wider than the real one, as it is in PbTe and Bi₂Te₃.", "With spin–orbit coupling a gap in r²SCAN is usually too narrow, so it needn't be nearer the real one than the gap without."], "caution": "The crystal's structure or ground state is in some doubt; see the notes after the results.", "values": {"energy_to_exchange_two_nearby_atoms_eV": 1.86}, "structure": {"origin_choice": 2, "cell": {"a": 5.264, "c": 11.239}, "sites": [["Li", "4a", 0, 0.25, 0.125], ["Bi", "4b", 0, 0.25, 0.625], ["F", "16f", 0.158, 0.0243, 0.795]], "relaxed_in": "r²SCAN", "starting_structure": "a measured one from the Crystallography Open Database"}, "ground_state": {"method": "r²SCAN", "program": "dft", "energy_above_hull_meV_per_atom": 0, "magnetic_order": "none"}, "notes_on_the_results": {"notes": ["The cheapest pair is Bi–Li (3.72 Å), whose exchange takes 1.86 eV.", "The mean distance to the atoms that were nearest to each site goes from 2.37 to 2.39 Å with Li on Bi's site (8 F, which end at 1.94 to 3.20 Å) and from 1.89 to 2.24 Å with Bi on Li's site (4 F). Those atoms are each site's nearest before the swap, and needn't be so afterwards. The distances that shorten by 0.4 Å or more, to under 3.6 Å, are 1 F–Li from 2.34 to 1.94 Å, 1 F–Li from 3.00 to 1.98 Å, 1 Bi–F from 3.00 to 2.28 Å, 2 Bi–Li from 3.85 to 3.29 Å, 2 Bi–F from 3.00 to 2.55 Å, 1 F–Li from 3.00 to 2.32 Å and 15 more, which may include new bonds. In all, 1 Li and 3 F move by 0.7 to 1.0 Å.", "The crystal's gap in r²SCAN is 5.40 eV, and the swap leaves no level deep in it, and no free electrons or holes. Its empty levels lie down to about 0.2 eV under the conduction band.", "A learned potential (PET-OMat) gave DFT its first guesses. It also pushed the atoms around this pair to look for other minima, and the lowest that it reached in that way led DFT to the same energy as another starting structure. Also relaxed: Bi–Li (3.85 Å), 0.15 eV higher.", "The remaining notes are on the crystal's structure and ground state.", "Learned potentials relaxed some other structures of this formula and put them higher, and DFT didn't calculate them, so one may still be lower."]}, "run_times": {"this_property": ["The learned potential PET-OMat, relaxations of a supercell with an antisite pair (60 atoms, 2 defect positions): 76 s on 16 vCPUs (AMD EPYC).", "r²SCAN relaxation in a fixed cell, 4 runs (60 atoms, 2×2×2 k-mesh): from 25 s (8 steps) to 31 s (9 steps) on 16 vCPUs (AMD EPYC), summing to 1.9 min.", "r²SCAN single point, 8 runs (60 atoms): from 16 s (2×2×2 k-mesh, spin-polarised) to 47 s (3×3×3 k-mesh) on 16 vCPUs (AMD EPYC), summing to 3.4 min.", "r²SCAN single point, 2 runs (12 atoms): 6 s (40 k-points) and 7 s (135 k-points) on 4 vCPUs (AMD EPYC).", "Together these used 1.7 vCPU-hours.", "Its runs, timed or not, include those on the perfect crystal."]}}